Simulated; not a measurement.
{"material": "amorphous Sc₂O₃ on monolayer MoSe₂", "family": "amorphous insulators on monolayer channels", "design": {"channel": "MoSe2", "host": "Sc", "guest": null, "share": 0.5, "nitrogen": 0}, "what": "one periodic stack of amorphous Sc₂O₃ and monolayer MoSe₂, with two interfaces", "formula": "Mo12Sc50H8O79Se24", "method": "A stack is periodic, with one perfect trigonal prismatic sheet of 12 formula units between the two faces of a film of the insulator. The film was melted and quenched alone by the learned potential PET-MAD, with every mass set to 25 u, and four hydrogens on each face, which extra anions balance (two H₂O in an oxide). Restraints kept it within 21 Å, the anions apart, and each hydrogen on an anion near its face. That potential, with D3's dispersion, laid the sheet on the film and set the stack's height. Then r²SCAN+rVV10 relaxed its atoms for up to about eight steps at Γ, and r²SCAN at one other k-point lined up the sheet and the film's middle by the potentials at their atoms. The insulator's edges are medians over 6 cells of the glass alone, which PET-MAD quenched and r²SCAN relaxed. They are from PBE0 with 1/ε∞ of exact exchange, in one snapshot of PET-MAD's zero-point and 300 K vibrations. The sheet is cut from the 2H crystal, as r²SCAN+rVV10 relaxes that. Its edges are the free sheet's in HSE06, each moved as spin–orbit coupling moves r²SCAN's. The code is our DFT code, but for the crystal, the spin–orbit shifts and the glass's ε∞, which are VASP's.", "check_against_measurements": {"summary": "This method failed its check, against 20 barriers for holes by photoemission on MoS₂ and WS₂ of one or more layers. A change of insulator was 1.31 eV off (root mean square), where 0.5 was allowed and predicting no change gives 1.28. The values were 1.0 eV off, and the worst, one each of TiO₂ and ZnO, 2.5 eV. Three changes of channel on silica were 0.95 eV off, against 0.57. Six conduction edges by internal photoemission were from 0.4 eV too low to 1.4 eV too high. These figures are from before hydrogen was tethered to the anions in the melt. The channel's gap, which the barrier for electrons subtracts, is unchecked, as are the density, the permittivity and the bonds.", "properties": {}}, "caveats": ["The barriers rest on the dipoles of the film's faces, which the potential and the assumed amount of hydrogen set, and the standard errors leave that out. The potential feels no long-range field, and nothing keeps a film unpolarised. So a stack's barriers are for the film's middle, between faces whose own can differ by 2 eV. An insulator that is grown on a sheet may meet it quite differently, and its screening of the sheet's gap isn't included.", "A stack has a gap if r²SCAN gives it over 0.3 eV at its one k-point. The others are averaged in, and the mean is unsound if they are the majority.", "By our own rule, a cell is partly crystallised if its cations' strongest Bragg peak is over half a perfect crystal's. Glassy ones have 0.15 to 0.4 of it, and some lie between.", "The hybrid's gaps of these glasses can miss those of real films by about 2 eV either way. Silica's is 9.9 eV against a measured 8.9 (Afanas'ev and Stesmans, 2000).", "The quick quench leaves defects in some films, such as molecules of water, or silicon with under four anions."], "this_stack": {"electron_barrier_ev": 2.689, "hole_barrier_ev": 1.289, "r2scan_gap_at_one_k_point_ev": 1.965}, "mean_of_all_stacks": {"electron_barrier_ev": 2.256, "hole_barrier_ev": 1.722, "percent_with_a_gap": 100.0}, "partly_crystallised": false, "strongest_bragg_peak_of_the_cations": 0.263, "closest_pair_across_without_hydrogen": {"atoms": "Se–O", "angstrom": 3.06}, "hydrogens_on_no_anion": 0, "quench_ps": 14.7, "structure_from_learned_potential": {"lattice_angstrom": [[11.46, 0.0, 0.0], [-5.73, 9.924, 0.0], [0.0, 0.0, 22.533]], "sites_fractional": [["Mo", 0.167, 0.6504, 0.0738], ["Se", 0.8323, 0.3164, 0.9988], ["Se", 0.8331, 0.3163, 0.1462], ["Mo", 0.336, 0.9852, 0.0728], ["Se", 0.0001, 0.6493, 0.9997], ["Se", 0.996, 0.6495, 0.1453], ["Mo", 0.1661, 0.1504, 0.072], ["Se", 0.8321, 0.8156, 0.9996], ["Se", 0.8349, 0.8187, 0.1477], ["Mo", 0.3321, 0.4821, 0.0737], ["Se", 0.9989, 0.1496, 0.9986], ["Se", 0.9998, 0.1513, 0.1452], ["Mo", 0.5021, 0.8176, 0.0738], ["Se", 0.1668, 0.4848, 0.0001], ["Se", 0.1652, 0.4804, 0.1461], ["Mo", 0.5, 0.317, 0.0729], ["Se", 0.1665, 0.9808, 0.0], ["Se", 0.1672, 0.9835, 0.1447], ["Mo", 0.6687, 0.6501, 0.0746], ["Se", 0.3341, 0.318, 0.9993], ["Se", 0.3318, 0.3156, 0.1457], ["Mo", 0.8337, 0.983, 0.0731], ["Se", 0.5009, 0.6484, 0.0028], ["Se", 0.5001, 0.6497, 0.1476], ["Mo", 0.6668, 0.1501, 0.0729], ["Se", 0.3346, 0.8163, 0.9996], ["Se", 0.3376, 0.8206, 0.146], ["Mo", 0.8314, 0.4819, 0.0728], ["Se", 0.5006, 0.1506, 0.9991], ["Se", 0.5009, 0.1518, 0.1468], ["Mo", 0.998, 0.8162, 0.0728], ["Se", 0.6665, 0.4842, 0.9995], ["Se", 0.6657, 0.4819, 0.1473], ["Mo", 0.9989, 0.3167, 0.0722], ["Se", 0.6668, 0.9821, 0.9998], ["Se", 0.6683, 0.9846, 0.1469], ["Sc", 0.2829, 0.191, 0.4512], ["Sc", 0.7831, 0.5009, 0.5247], ["O", 0.062, 0.51, 0.6611], ["O", 0.9499, 0.1124, 0.6608], ["O", 0.3825, 0.9689, 0.3131], ["O", 0.6377, 0.5937, 0.3886], ["Sc", 0.0438, 0.3178, 0.6684], ["O", 0.1895, 0.1248, 0.8758], ["Sc", 0.6633, 0.3806, 0.7827], ["Sc", 0.8749, 0.017, 0.452], ["Sc", 0.0375, 0.9994, 0.8108], ["O", 0.8522, 0.5994, 0.3087], ["O", 0.5609, 0.8769, 0.3147], ["Sc", 0.2926, 0.1578, 0.6929], ["O", 0.1515, 0.2056, 0.5001], ["O", 0.7992, 0.7586, 0.6359], ["O", 0.0758, 0.8365, 0.8097], ["Sc", 0.2542, 0.605, 0.6984], ["O", 0.7553, 0.1866, 0.6014], ["O", 0.832, 0.5297, 0.4368], ["O", 0.3638, 0.4099, 0.8224], ["O", 0.0554, 0.3202, 0.5757], ["O", 0.6689, 0.5714, 0.7521], ["O", 0.4787, 0.97, 0.5479], ["O", 0.1898, 0.1671, 0.765], ["O", 0.3945, 0.475, 0.5378], ["O", 0.4343, 0.9223, 0.4327], ["O", 0.2532, 0.0956, 0.3664], ["O", 0.1489, 0.3776, 0.3117], ["Sc", 0.0186, 0.8255, 0.6514], ["Sc", 0.5156, 0.5204, 0.4641], ["O", 0.6612, 0.406, 0.5983], ["O", 0.4306, 0.6595, 0.7476], ["O", 0.8517, 0.522, 0.8091], ["Sc", 0.059, 0.5563, 0.4484], ["Sc", 0.4973, 0.1189, 0.4877], ["Sc", 0.0563, 0.1274, 0.5811], ["Sc", 0.2107, 0.2347, 0.3233], ["O", 0.3288, 0.8115, 0.6917], ["Sc", 0.7015, 0.8872, 0.8445], ["Sc", 0.3597, 0.9522, 0.6276], ["Sc", 0.8803, 0.7118, 0.7873], ["O", 0.1193, 0.7504, 0.4507], ["Sc", 0.0429, 0.633, 0.3187], ["O", 0.8436, 0.8417, 0.8412], ["O", 0.6177, 0.3625, 0.3271], ["Sc", 0.0934, 0.8527, 0.5161], ["O", 0.5682, 0.789, 0.5387], ["O", 0.6872, 0.9303, 0.4205], ["O", 0.356, 0.0521, 0.7919], ["O", 0.6954, 0.0589, 0.8589], ["O", 0.9234, 0.8552, 0.462], ["O", 0.8187, 0.8335, 0.346], ["Sc", 0.3607, 0.2173, 0.8228], ["Sc", 0.8142, 0.1516, 0.7865], ["O", 0.9224, 0.6843, 0.5588], ["O", 0.9036, 0.2042, 0.4582], ["Sc", 0.6017, 0.0217, 0.375], ["O", 0.522, 0.7172, 0.8685], ["O", 0.2206, 0.4091, 0.7156], ["O", 0.4531, 0.6531, 0.4312], ["Sc", 0.9593, 0.5089, 0.7406], ["O", 0.0858, 0.078, 0.2655], ["O", 0.1705, 0.6419, 0.7745], ["O", 0.2301, 0.6153, 0.5058], ["Sc", 0.3706, 0.7966, 0.2912], ["O", 0.771, 0.2002, 0.3567], ["Sc", 0.01, 0.9544, 0.3368], ["O", 0.4567, 0.2892, 0.4976], ["Sc", 0.8642, 0.2728, 0.5308], ["Sc", 0.2995, 0.5414, 0.3734], ["Sc", 0.5105, 0.4624, 0.3239], ["O", 0.3115, 0.6207, 0.6134], ["O", 0.5528, 0.0213, 0.6623], ["O", 0.9688, 0.1366, 0.82], ["Sc", 0.4917, 0.6461, 0.6003], ["Sc", 0.4481, 0.3394, 0.5869], ["O", 0.4608, 0.3116, 0.7407], ["Sc", 0.8164, 0.9213, 0.6858], ["Sc", 0.534, 0.0837, 0.83], ["O", 0.6757, 0.6063, 0.5158], ["O", 0.6576, 0.1878, 0.7644], ["O", 0.7171, 0.9495, 0.7576], ["O", 0.4507, 0.6028, 0.3119], ["O", 0.9674, 0.3275, 0.752], ["O", 0.4409, 0.1667, 0.6291], ["O", 0.5312, 0.1636, 0.3988], ["O", 0.7022, 0.2759, 0.488], ["Sc", 0.1303, 0.6112, 0.5814], ["O", 0.9481, 0.8939, 0.7287], ["O", 0.0627, 0.8116, 0.3484], ["O", 0.0236, 0.1234, 0.3756], ["O", 0.1414, 0.4249, 0.4299], ["O", 0.3593, 0.378, 0.3923], ["Sc", 0.6437, 0.9744, 0.5872], ["Sc", 0.2381, 0.8612, 0.7651], ["O", 0.1912, 0.4744, 0.8568], ["Sc", 0.2004, 0.4065, 0.5136], ["Sc", 0.1385, 0.3093, 0.7955], ["O", 0.7593, 0.4037, 0.7017], ["O", 0.2469, 0.2314, 0.622], ["O", 0.1748, 0.661, 0.252], ["Sc", 0.7303, 0.5568, 0.6644], ["O", 0.9686, 0.4627, 0.3677], ["O", 0.272, 0.0162, 0.477], ["O", 0.5187, 0.5091, 0.6491], ["Sc", 0.5216, 0.8746, 0.7197], ["Sc", 0.6178, 0.7648, 0.3642], ["O", 0.034, 0.9442, 0.5796], ["O", 0.6134, 0.831, 0.6516], ["O", 0.1829, 0.8063, 0.586], ["Sc", 0.4214, 0.7809, 0.4888], ["Sc", 0.729, 0.3379, 0.394], ["O", 0.9359, 0.6602, 0.7024], ["Sc", 0.3407, 0.6708, 0.8228], ["Sc", 0.4679, 0.4946, 0.7372], ["Sc", 0.6413, 0.2314, 0.6544], ["O", 0.5455, 0.2635, 0.8527], ["Sc", 0.8177, 0.795, 0.5464], ["Sc", 0.2567, 0.9029, 0.3972], ["O", 0.837, 0.9977, 0.5431], ["O", 0.4266, 0.8699, 0.8065], ["O", 0.2089, 0.9546, 0.6856], ["Sc", 0.4426, 0.1701, 0.3215], ["Sc", 0.8449, 0.6912, 0.3949], ["O", 0.2462, 0.6915, 0.3593], ["O", 0.962, 0.4779, 0.5275], ["O", 0.3785, 0.2887, 0.2804], ["Sc", 0.9721, 0.2813, 0.3775], ["H", 0.1226, 0.0597, 0.2306], ["H", 0.1503, 0.6525, 0.2107], ["H", 0.7738, 0.5088, 0.3045], ["H", 0.1435, 0.4097, 0.2728], ["H", 0.1131, 0.4804, 0.8686], ["H", 0.5247, 0.6751, 0.9053], ["H", 0.179, 0.1127, 0.918], ["H", 0.373, 0.4523, 0.8602]]}, "structure_after_r2scan": {"lattice_angstrom": [[11.46, 0.0, 0.0], [-5.73, 9.924, 0.0], [0.0, 0.0, 22.533]], "sites_fractional": [["Mo", 0.1664, 0.601, 0.0652], ["Se", 0.8329, 0.2672, 0.9893], ["Se", 0.8304, 0.2656, 0.1379], ["Mo", 0.3344, 0.9348, 0.0639], ["Se", 0.9993, 0.5998, 0.9906], ["Se", 0.9949, 0.5983, 0.137], ["Mo", 0.1656, 0.1011, 0.0643], ["Se", 0.832, 0.7654, 0.9906], ["Se", 0.8334, 0.7681, 0.139], ["Mo", 0.3318, 0.4331, 0.0664], ["Se", 0.999, 0.1012, 0.9903], ["Se", 0.9978, 0.1006, 0.1376], ["Mo", 0.5014, 0.7667, 0.0639], ["Se", 0.1662, 0.4338, 0.9925], ["Se", 0.164, 0.4334, 0.1396], ["Mo", 0.4995, 0.2678, 0.0643], ["Se", 0.1653, 0.932, 0.9916], ["Se", 0.1666, 0.9338, 0.1379], ["Mo", 0.6671, 0.5998, 0.0656], ["Se", 0.3334, 0.2698, 0.9915], ["Se", 0.3321, 0.2656, 0.1388], ["Mo", 0.8331, 0.9332, 0.0642], ["Se", 0.4988, 0.5965, 0.9926], ["Se", 0.5005, 0.601, 0.1394], ["Mo", 0.6663, 0.1002, 0.0631], ["Se", 0.3332, 0.7661, 0.9904], ["Se", 0.3387, 0.7709, 0.1371], ["Mo", 0.8308, 0.4318, 0.0638], ["Se", 0.4993, 0.1013, 0.9896], ["Se", 0.5006, 0.1012, 0.1377], ["Mo", 0.998, 0.7664, 0.0645], ["Se", 0.6656, 0.4342, 0.9902], ["Se", 0.6656, 0.4323, 0.1388], ["Mo", 0.9979, 0.2671, 0.0646], ["Se", 0.6672, 0.9324, 0.9901], ["Se", 0.667, 0.9345, 0.1377], ["Sc", 0.2842, 0.2051, 0.4537], ["Sc", 0.7849, 0.5146, 0.5282], ["O", 0.0594, 0.5245, 0.6631], ["O", 0.949, 0.125, 0.6633], ["O", 0.3862, 0.9843, 0.3154], ["O", 0.6416, 0.6103, 0.3918], ["Sc", 0.0372, 0.3305, 0.6696], ["O", 0.1837, 0.1168, 0.8785], ["Sc", 0.6599, 0.3942, 0.786], ["Sc", 0.8795, 0.0334, 0.4542], ["Sc", 0.0324, 0.0117, 0.8119], ["O", 0.8554, 0.6146, 0.312], ["O", 0.5627, 0.8908, 0.3168], ["Sc", 0.2911, 0.1686, 0.6968], ["O", 0.1508, 0.2186, 0.502], ["O", 0.7971, 0.7714, 0.6383], ["O", 0.0728, 0.8493, 0.8128], ["Sc", 0.2513, 0.6181, 0.7003], ["O", 0.7585, 0.2019, 0.6055], ["O", 0.8321, 0.5426, 0.4397], ["O", 0.3559, 0.4193, 0.8267], ["O", 0.0556, 0.3333, 0.5779], ["O", 0.6651, 0.5838, 0.7558], ["O", 0.4801, 0.983, 0.5505], ["O", 0.1857, 0.1809, 0.7681], ["O", 0.3951, 0.4887, 0.5404], ["O", 0.4357, 0.9345, 0.4348], ["O", 0.2583, 0.1124, 0.3688], ["O", 0.1538, 0.3939, 0.314], ["Sc", 0.016, 0.8353, 0.6521], ["Sc", 0.5174, 0.5365, 0.4668], ["O", 0.6603, 0.4186, 0.6012], ["O", 0.4254, 0.6706, 0.75], ["O", 0.8493, 0.5349, 0.8127], ["Sc", 0.0605, 0.5701, 0.4508], ["Sc", 0.4995, 0.1342, 0.4907], ["Sc", 0.0578, 0.1415, 0.5838], ["Sc", 0.216, 0.2512, 0.3253], ["O", 0.3279, 0.8258, 0.6944], ["Sc", 0.7001, 0.9045, 0.8482], ["Sc", 0.3589, 0.965, 0.6303], ["Sc", 0.8773, 0.7247, 0.7903], ["O", 0.1149, 0.7629, 0.4517], ["Sc", 0.0465, 0.6487, 0.3215], ["O", 0.8385, 0.8541, 0.8442], ["O", 0.6214, 0.3772, 0.3309], ["Sc", 0.0923, 0.8674, 0.5178], ["O", 0.5729, 0.8026, 0.5418], ["O", 0.692, 0.9458, 0.4221], ["O", 0.3541, 0.0663, 0.792], ["O", 0.6921, 0.0756, 0.8624], ["O", 0.9236, 0.8679, 0.4651], ["O", 0.8237, 0.8485, 0.3477], ["Sc", 0.3551, 0.228, 0.8262], ["Sc", 0.8105, 0.1663, 0.7899], ["O", 0.9225, 0.6973, 0.563], ["O", 0.9074, 0.2204, 0.4596], ["Sc", 0.6045, 0.0356, 0.3773], ["O", 0.5222, 0.7301, 0.8698], ["O", 0.2153, 0.4208, 0.7163], ["O", 0.4561, 0.6696, 0.4339], ["Sc", 0.9568, 0.5227, 0.7433], ["O", 0.1008, 0.0939, 0.2647], ["O", 0.1682, 0.6563, 0.7764], ["O", 0.2315, 0.6308, 0.5077], ["Sc", 0.3724, 0.8111, 0.2943], ["O", 0.7735, 0.2142, 0.3587], ["Sc", 0.0145, 0.9694, 0.3362], ["O", 0.4565, 0.2996, 0.5012], ["Sc", 0.8649, 0.2851, 0.5331], ["Sc", 0.3034, 0.5572, 0.3764], ["Sc", 0.5152, 0.4783, 0.3272], ["O", 0.3121, 0.6371, 0.6155], ["O", 0.553, 0.0342, 0.665], ["O", 0.9662, 0.1511, 0.8235], ["Sc", 0.4914, 0.6589, 0.6035], ["Sc", 0.4466, 0.3509, 0.5901], ["O", 0.4569, 0.3247, 0.7451], ["Sc", 0.8149, 0.9343, 0.689], ["Sc", 0.5298, 0.0968, 0.8324], ["O", 0.6769, 0.6192, 0.5185], ["O", 0.6537, 0.2008, 0.7668], ["O", 0.7158, 0.9647, 0.761], ["O", 0.4541, 0.6175, 0.3146], ["O", 0.9633, 0.3403, 0.754], ["O", 0.4402, 0.1791, 0.6331], ["O", 0.5334, 0.1771, 0.402], ["O", 0.7034, 0.2884, 0.491], ["Sc", 0.1296, 0.6258, 0.5834], ["O", 0.9436, 0.9041, 0.7319], ["O", 0.069, 0.8294, 0.3491], ["O", 0.0279, 0.1382, 0.3759], ["O", 0.1448, 0.44, 0.4318], ["O", 0.3637, 0.3935, 0.3951], ["Sc", 0.6448, 0.9883, 0.5907], ["Sc", 0.2338, 0.8737, 0.7671], ["O", 0.1857, 0.4892, 0.857], ["Sc", 0.2008, 0.4203, 0.516], ["Sc", 0.133, 0.3232, 0.7955], ["O", 0.756, 0.417, 0.7056], ["O", 0.2469, 0.2426, 0.6249], ["O", 0.1775, 0.6805, 0.2527], ["Sc", 0.7277, 0.5696, 0.6673], ["O", 0.9702, 0.4768, 0.3698], ["O", 0.2715, 0.0282, 0.4788], ["O", 0.517, 0.5208, 0.6525], ["Sc", 0.5204, 0.8875, 0.7225], ["Sc", 0.6228, 0.7808, 0.366], ["O", 0.0306, 0.9564, 0.5814], ["O", 0.6113, 0.843, 0.655], ["O", 0.1819, 0.8211, 0.588], ["Sc", 0.4241, 0.7958, 0.4923], ["Sc", 0.7325, 0.3519, 0.3968], ["O", 0.9329, 0.6731, 0.7056], ["Sc", 0.3382, 0.6855, 0.825], ["Sc", 0.4646, 0.5066, 0.7399], ["Sc", 0.6409, 0.2441, 0.6579], ["O", 0.5398, 0.2748, 0.8564], ["Sc", 0.8144, 0.8091, 0.5488], ["Sc", 0.2588, 0.9177, 0.4], ["O", 0.8373, 0.0134, 0.5448], ["O", 0.4252, 0.8834, 0.8101], ["O", 0.2048, 0.9658, 0.6881], ["Sc", 0.4462, 0.1853, 0.3252], ["Sc", 0.8484, 0.7063, 0.3984], ["O", 0.2475, 0.7055, 0.3615], ["O", 0.9634, 0.4909, 0.5296], ["O", 0.3838, 0.3056, 0.2827], ["Sc", 0.9755, 0.296, 0.3788], ["H", 0.1537, 0.0809, 0.235], ["H", 0.1498, 0.6736, 0.212], ["H", 0.7777, 0.5235, 0.3086], ["H", 0.1513, 0.4291, 0.2754], ["H", 0.1071, 0.497, 0.8652], ["H", 0.5386, 0.6592, 0.8826], ["H", 0.1821, 0.0595, 0.9101], ["H", 0.3508, 0.458, 0.8639]]}, "definitions": "The barrier for holes is the channel's valence edge less the insulator's, and that for electrons is the insulator's conduction edge less the channel's. By our own rule, the glass's valence edge passes over one filled level for every 20 anions, which in oxides usually puts it 0.2 to 0.7 eV under the highest, and with nitrogen can put it further. Its conduction edge passes over up to as many empty levels that are spread over fewer than ten atoms.", "run_times": ["r²SCAN and HSE06 on the channel in our DFT code, 2 runs (3 to 12 atoms): 10 to 58 s each on 16 vCPUs (AMD EPYC).", "melt, quench and vibrations of the glass with PET-MAD, 6 runs (105 atoms): 959 to 2,937 s each on 4 vCPUs (AMD EPYC, Intel Xeon).", "r²SCAN relaxation of the glass in our DFT code, 6 runs (105 atoms): 75 to 466 s each on 16 vCPUs (AMD EPYC, Intel Xeon).", "levels of the glass in our DFT code, once with HSE06 and twice with dielectric-dependent PBE0, 6 runs (105 atoms): 253 to 497 s each on 16 vCPUs (AMD EPYC).", "melt and quench of the film with PET-MAD, 16 runs (137 atoms): 1,564 to 3,142 s each on 4 vCPUs (AMD EPYC).", "relaxation of the sheet on the film with PET-MAD and D3, 16 runs (173 atoms): 269 to 439 s each on 4 vCPUs (AMD EPYC, Intel Xeon).", "r²SCAN+rVV10 relaxation of the stack in our DFT code, 16 runs (173 atoms): 77 to 180 s each on 16 vCPUs (AMD EPYC, Intel Xeon)."]}